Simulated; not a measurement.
{"formula": "NaBaNpCl6", "space_group": "P-31c", "property": "magnetic ground state among collinear orders", "method": {"name": "r²SCAN+U (U = 1 eV on Np)", "program": "dft", "known_error": "Our tests don't give its error for the magnetic order of a compound of Np or Pu, and it can choose the wrong order, or give one to a crystal that really has none."}, "notes": ["The moments are spins alone, and a site's is that within a sphere whose radius is about 0.4 of its atom's shortest bond.", "The values with spin–orbit coupling rest on a further run, with no atom moved and the spins started along c. All the others leave it out. A small change in an actinide's spin doesn't show that the coupling matters little.", "The moments on neptunium are the spins alone, without the orbital moment, which opposes the spin and is usually as large or larger. The real moments on neptunium, and their order, may be quite different, or they may vanish.", "This is the lowest state found from six collinear starts.", "With spin–orbit coupling a gap in r²SCAN+U is usually too narrow, so it needn't be nearer the real one than the gap without."], "caution": "Some of these results are doubtful; see the notes after them.", "values": {"magnetic_order": "ferromagnetic", "kind_of_order_is_decided_in_this_method": false, "net_moment_μB_per_formula_unit": 4.0, "magnetisation_T": 0.16, "site_moments_μB": {"Np": 3.7}, "with_spin_orbit": {"sizes_of_spin_moments_μB": {"Np": 3.58}, "net_spin_moment_μB_per_formula_unit": 3.88}, "without_it_on_the_same_k_points": {"sizes_of_spin_moments_μB": {"Np": 3.7}, "net_spin_moment_μB_per_formula_unit": 4.0}}, "structure": {"cell": {"a": 7.192, "c": 13.089}, "sites": [["Na", "2c", "1/3", "2/3", 0.25], ["Ba", "2b", 0, 0, 0], ["Np", "2d", "2/3", "1/3", 0.25], ["Cl", "12i", 0.0029, 0.3549, 0.6344]], "relaxed_in": "r²SCAN+U (U = 1 eV on Np)", "starting_structure": "a calculated one from the Alexandria database"}, "ground_state": {"method": "r²SCAN+U", "program": "dft", "energy_above_hull_meV_per_atom": 69}, "notes_on_the_results": {"notes": ["The magnetic order is undecided, since the lowest states are too close to rank with confidence. One of them has opposed spins and no net moment, and the values are for another. The spins lie 7.2 Å or more apart and hardly couple, so they would be paramagnetic at all but the lowest temperatures.", "The electrons with a U may settle in several states, and this is the lowest that a search found in this cell."]}}